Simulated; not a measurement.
{"formula": "BaSn2Te3", "space_group": "Pmc2_1", "property": "Bader charges", "method": {"name": "r²SCAN+rVV10, with Bader's analysis of the density", "program": "our DFT code", "known_error": "In our tests on over 100 crystals, our DFT code's and VASP's mean charges of an element differed by 0.01 e in the median, and by about 0.3 e at most, in perchlorates, where our DFT code's match a calculation with all the electrons."}, "notes": ["Sites are numbered by element in the order of the structure's list, and are given only where an element's atoms differ by 0.05 e or more.", "A Bader charge is not an oxidation state: in a salt it's usually smaller, and in an alloy it also counts how the atoms share the space.", "Our own script averages the atoms' charges, and gives any maximum of the density on a bond between two like atoms of a non-metal or metalloid to those atoms.", "The values leave out spin–orbit coupling.", "The remaining notes are on the crystal's structure and ground state.", "Without spin–orbit coupling, a narrow gap in r²SCAN+rVV10 of a compound of Sb, Te, Hg or Tl can be too wide as well as too narrow."], "structure": {"cell": {"a": 4.42, "b": 11.832, "c": 8.102}, "sites": [["Ba", "2a", 0, 0.1312, 0], ["Sn", "2a", 0, 0.1827, 0.4575], ["Sn", "2b", 0.5, 0.4934, 0.4932], ["Te", "2a", 0, 0.3756, 0.6815], ["Te", "2b", 0.5, 0.0679, 0.6792], ["Te", "2b", 0.5, 0.2997, 0.2246]], "relaxed_in": "r²SCAN+rVV10", "starting_structure": "a calculated one from the Alexandria database"}, "values": {"mean_charges_e": {"Ba": 1.36, "Sn": 0.64, "Te": -0.88}, "charges_of_unlike_sites_e": {"Sn1": 0.59, "Sn2": 0.69, "Te1": -0.67, "Te2": -1.06, "Te3": -0.91}, "mean_basin_volumes_Å3": {"Ba": 28.3, "Sn": 27.6, "Te": 42.8}}, "ground_state": {"method": "r²SCAN+rVV10", "program": "our DFT code", "energy_above_hull_meV_per_atom": 55, "magnetic_order": "none"}, "run_times": {"this_property": ["Our DFT code, r²SCAN+rVV10 single point with Bader charges (12 atoms, 120 k-points): 79 s on 4 vCPUs (Intel Xeon)."]}}